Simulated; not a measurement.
{"formula": "Ce2H2IBr3", "space_group": "P3m1", "property": "band gap", "method": {"name": "HSE06, without phonons or spin–orbit coupling", "program": "dft", "known_error": "We have no test on such magnets, and in our tests on 44 magnetic insulators of 3d metals HSE06 missed the measured gap by 0.7 eV on average."}, "notes": ["Whether the gap is direct is judged in the zone of the magnetic cell, which is 4 times as large as the crystal's primitive cell and folds its bands.", "Spin–orbit coupling, which is left out, splits a partly filled f shell, and may change this gap markedly.", "The remaining notes are on the crystal's structure and ground state.", "r²SCAN leaves the 4f electron of trivalent Ce at the Fermi level, which can make an insulator a metal. A partly filled 4f shell has several states in r²SCAN, and a calculation can end in one that is up to 0.1 eV per atom above the lowest.", "r²SCAN+rVV10 can choose the wrong magnetic order, or give one to a crystal that really has none."], "caution": "The crystal's structure or ground state is in some doubt; see the notes after the results.", "values": {"band_gap_eV": 4.06, "gap_type": "direct", "least_direct_gap_eV": 4.06, "band_gap_with_spin_orbit_eV": null}, "structure": {"cell": {"a": 4.068, "c": 14.344}, "sites": [["Ce", "1a", 0, 0, 0], ["Ce", "1a", 0, 0, 0.4831], ["H", "1b", "1/3", "2/3", 0.4832], ["H", "1c", "2/3", "1/3", 0.9974], ["I", "1b", "1/3", "2/3", 0.8461], ["Br", "1b", "1/3", "2/3", 0.1338], ["Br", "1c", "2/3", "1/3", 0.3486], ["Br", "1c", "2/3", "1/3", 0.6178]], "relaxed_in": "r²SCAN+rVV10", "starting_structure": "a calculated one from the Open Quantum Materials Database"}, "ground_state": {"method": "r²SCAN+rVV10", "program": "dft", "energy_above_hull_meV_per_atom": 1, "band_gap_eV": 0.79, "band_gap_with_spin_orbit_eV": 0.69, "magnetic_order": "antiferromagnetic", "kind_of_order_is_decided_in_this_method": false}, "notes_on_the_results": {"notes": ["HSE06 with spin–orbit coupling isn't set up here for magnets. The change that the coupling makes in r²SCAN+rVV10 would leave a gap of 3.97 eV, but what it does to this partly filled shell there needn't hold in HSE06.", "The remaining notes are on the crystal's structure and ground state.", "The magnetic order is undecided, since the states that were compared may fill their orbitals differently."]}, "run_times": {"this_property": ["HSE06 single point with band energies, with its SCF unconverged, 3 runs (32 atoms, 8 k-points, bands at 4 k-points, spin-polarised): 3.4 to 5.8 min each on 32 vCPUs (Intel Xeon), summing to 13 min.", "PBEsol+U single point, with its SCF unconverged (32 atoms, 4 k-points, spin-polarised): 16 min on 4 vCPUs (Intel Xeon).", "PBEsol+U single point, 2 runs (32 atoms, 4 k-points, spin-polarised): 79 s to 11 min each on 4 vCPUs (Intel Xeon).", "PBEsol+U search for the lowest filling of the orbitals (32 atoms, 4 k-points, spin-polarised, light settings): 3.5 min on 4 vCPUs (Intel Xeon).", "HSE06 single point with band energies (32 atoms, 8 k-points, bands at 4 k-points, spin-polarised): 17 min on 32 vCPUs (Intel Xeon).", "Together these used 18 vCPU-hours."]}}